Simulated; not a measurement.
{"formula": "RbLiZrBr6", "space_group": "P-31c", "property": "refractive index and optical absorption", "method": {"name": "r²SCAN+rVV10 by independent particles, moved to HSE06's gap, without excitons, local fields, phonons or spin–orbit coupling", "program": "dft", "known_error": "In our tests on 54 crystals with direct gaps over 1.2 eV, it missed the refractive index measured below the gap by 3% on average, while Abbe numbers were about a quarter too high, and absorption near the edge was often only half the measured."}, "notes": ["The onsets rest on HSE06's gap, which is too narrow in such halides, and leave out excitons, which lower a real edge and so take back part of that error. In our tests on five, that gap lay from 1.5 eV under the measured edge of absorption to 0.3 above it.", "The remaining notes are on the crystal's structure and ground state.", "The gap of a halide in r²SCAN+rVV10 is typically 25 to 35% too narrow, by our tests."], "caution": "Some of these results are doubtful; see the notes after them.", "structure": {"cell": {"a": 6.919, "c": 14.867}, "sites": [["Rb", "2b", 0, 0, 0], ["Li", "2c", "1/3", "2/3", 0.25], ["Zr", "2d", "2/3", "1/3", 0.25], ["Br", "12i", 0.0085, 0.3738, 0.6472]], "relaxed_in": "r²SCAN+rVV10", "starting_structure": "a calculated one from the Alexandria database"}, "values": {"refractive_index_at_long_wavelengths": 1.83, "electronic_permittivity": 3.36, "refractive_index_at_589_nm": 1.9, "refractive_index_at_589_nm_by_polarisation": {"across c": 1.9, "along c": 1.89}, "birefringence_at_long_wavelengths": 0.009, "birefringence_at_589_nm": 0.013, "abbe_number": 18, "onset_of_direct_absorption_at_1_per_μm_eV": 4.12, "onset_above_band_gap_eV": 0.02, "onset_of_direct_absorption_at_10_per_μm_eV": 4.19, "direct_absorption_at_589_nm_per_μm": 0, "efficiency_of_an_ideal_solar_cell_0.5_μm_thick_by_direct_absorption_percent": 0.0}, "ground_state": {"method": "r²SCAN+rVV10", "program": "dft", "energy_above_hull_meV_per_atom": 46, "magnetic_order": "none"}, "notes_on_the_results": {"notes": ["Every transition is moved up by 0.77 eV, which makes the least direct gap 4.11 eV, as in HSE06. That is also its band gap.", "The transition across r²SCAN+rVV10's least direct gap, at Γ, is weak: its Kane energy 2|p|²/m is 0.24 eV, as a mean over polarisations (0.36 across c and 0.00 along c). That is summed over the 4 transitions within about 0.03 eV of the lowest. The first transition at that point whose mean Kane energy is 1 eV or more lies 0.15 eV higher. But absorption is strong just above that gap, so the transition across the least direct gap doesn't describe the edge.", "The polarisations' onsets lie close together: their spread, from where one reaches 1 per μm to where all do, is 0.05 eV.", "Up to 11 eV, the mean ε₂, smoothed by 0.1 eV, has peaks of 5.2 at 4.8 eV, 3.5 at 6.8 eV, 3.5 at 7.8 eV and 3.7 at 9.3 eV.", "Spin–orbit coupling, which is left out, narrows the least direct gap by 0.18 eV, and may move the onsets by as much."]}, "run_times": {"this_property": ["HSE06 single point with band energies (18 atoms, 12 k-points, bands at 2 k-points): 14 s on 16 vCPUs (AMD EPYC).", "r²SCAN+rVV10 single point with independent-particle optics (18 atoms, 32 k-points, 182 bands, k·p interpolation between the k-points): 83 s on 4 vCPUs (Intel Xeon).", "r²SCAN+rVV10 single point with independent-particle optics (18 atoms, 32 k-points, 1 k-point for the optics, 53 empty bands): 43 s on 4 vCPUs (Intel Xeon).", "Together these used 12 vCPU-minutes."]}}